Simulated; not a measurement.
{"formula": "Sn7GeO16", "space_group": "Immm", "property": "orbital make-up of the electronic states", "method": {"name": "r²SCAN, with Löwdin's projections of the states", "program": "our DFT code", "known_error": "In our tests on 61 crystals, our DFT code and VASP agreed within 0.05 eV on a centre and 1 point on a share nine times in ten, but another choice of orbitals often changes a share by 10 to 60% of itself, and typically moves a centre by 0.1 eV, or by 0.3 for an early metal's d and 0.7 for a metal's p."}, "notes": ["Our DFT code projects the states on free atoms' orbitals, made orthogonal by Löwdin's method, and our own script averages over energy, so counts and shares are approximate.", "A shell's centre is the mean energy of the middle 80% of its filled states, over all its element's atoms, and its marks are the means around their 10% and 90% points. Its count includes its share of the bonds, so a formally empty shell has one too.", "What a shell has below the lowest energy that is counted, as in the 2s bands of N, O and F, is left out, so its count can be short.", "Energies are from the valence-band top, and states are counted down to −12 eV, or −17 for Sn 5s and Ge 4s. A shell may have gaps between its marks, so its centre is a mean and needn't be a level. Weight in a distant band can pull a mark far out, and the centre too.", "The shares of the highest filled and the lowest empty state are means over any states that are degenerate with them. Those within 0.3 eV can differ, since a flatter band nearby can outweigh that state.", "The rest of the states lies in shells that aren't named, such as most elements' outer s, or in no orbital, as between the atoms.", "These states are calculated without spin–orbit coupling, which would split Sn 5p.", "The remaining notes are on the crystal's structure and ground state.", "The gap of an oxide of Zn, Cd, In or tetravalent Sn in r²SCAN is often half the real one."], "structure": {"cell": {"a": 6.671, "b": 6.682, "c": 12.634}, "sites": [["Sn", "2a", 0, 0, 0], ["Sn", "4i", 0, 0, 0.2544], ["Sn", "4j", 0.5, 0, 0.1233], ["Sn", "4j", 0.5, 0, 0.3765], ["Ge", "2c", 0.5, 0.5, 0], ["O", "4e", 0.3035, 0, 0], ["O", "4f", 0.2051, 0.5, 0], ["O", "8l", 0, 0.1872, 0.3849], ["O", "8l", 0, 0.1944, 0.1268], ["O", "8m", 0.3064, 0, 0.2491]], "relaxed_in": "r²SCAN", "starting_structure": "an ordered model of a disordered alloy, made by putting other elements into a structure from the Materials Project or the Crystallography Open Database and relaxing it with the learned potential PET-OMat"}, "values": {"filled_shells": {"Sn 5s": {"electrons_per_atom": 0.6, "centre_eV": -6.78, "lower_mark_eV": -8.3, "upper_mark_eV": -4.5}, "Sn 5p": {"electrons_per_atom": 0.9, "centre_eV": -4.03, "lower_mark_eV": -5.9, "upper_mark_eV": -2.3}, "Ge 4s": {"electrons_per_atom": 0.7, "centre_eV": -7.81, "lower_mark_eV": -8.8, "upper_mark_eV": -5.5}, "Ge 4p": {"electrons_per_atom": 1.0, "centre_eV": -4.46, "lower_mark_eV": -6.2, "upper_mark_eV": -2.7}, "O 2p": {"electrons_per_atom": 5.0, "centre_eV": -2.59, "lower_mark_eV": -6.1, "upper_mark_eV": -0.8}}, "shares_within_0.3_eV_of_the_valence_band_top_percent": {"O 2p": 99, "Sn 5p": 1, "the rest": 1}, "shares_within_0.3_eV_of_the_conduction_band_bottom_percent": {"Sn 5s": 54, "Ge 4s": 8, "O 2p": 7, "Sn 5p": 1, "the rest": 29}, "shares_of_the_highest_filled_state_percent": {"O 2p": 100}, "shares_of_the_lowest_empty_state_percent": {"Sn 5s": 58, "Ge 4s": 8, "O 2p": 3, "the rest": 31}}, "ground_state": {"method": "r²SCAN", "program": "our DFT code", "energy_above_hull_meV_per_atom": 20, "magnetic_order": "none"}, "run_times": {"this_property": ["Our DFT code, r²SCAN single point with density of states (24 atoms, 5×5×5 k-mesh, 10×10×10 k-mesh for the density of states): 33 s on 16 vCPUs (AMD EPYC)."]}}